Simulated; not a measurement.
{"formula": "HfTi4Ni", "space_group": "P4/mmm", "property": "orbital make-up of the electronic states", "method": {"name": "r²SCAN, with Löwdin's projections of the states", "program": "our DFT code", "known_error": "In our tests on 61 crystals, our DFT code and VASP agreed within 0.05 eV on a centre and 1 point on a share nine times in ten, but another choice of orbitals often changes a share by 10 to 60% of itself, and typically moves a centre by 0.1 eV, or by 0.3 for an early metal's d and 0.7 for a metal's p."}, "notes": ["Our DFT code projects the states on free atoms' orbitals, made orthogonal by Löwdin's method, and our own script averages over energy, so counts and shares are approximate.", "A shell's centre is the mean energy of the middle 80% of its filled states, over all its element's atoms, and its marks are the means around their 10% and 90% points. Its count includes its share of the bonds, so a formally empty shell has one too.", "Energies are from the Fermi level, and states are counted down to −12 eV, or −17 for Hf 5d and Ti 3d. A shell may have gaps between its marks, so its centre is a mean and needn't be a level. Weight in a distant band can pull a mark far out, and the centre too.", "Densities of states are of both spins, and are converged to about 5%, except beside narrow peaks and in dips. Those at the Fermi level are averaged over about 0.1 eV, so beside a steep edge they take in its tail.", "The rest of the states lies in shells that aren't named, such as most elements' outer s, or in no orbital, as between the atoms. Most metals' empty p shells aren't projected on, so their neighbours' counts and shares take in part of that weight.", "These states are calculated without spin–orbit coupling, which would split Hf 5d."], "values": {"filled_shells": {"Hf 5d": {"electrons_per_atom": 3.3, "centre_eV": -1.53, "lower_mark_eV": -3.1, "upper_mark_eV": -0.3}, "Ti 3d": {"electrons_per_atom": 2.9, "centre_eV": -1.43, "lower_mark_eV": -3.2, "upper_mark_eV": -0.3}, "Ni 3d": {"electrons_per_atom": 8.8, "centre_eV": -2.55, "lower_mark_eV": -3.4, "upper_mark_eV": -1.2}}, "states_at_the_fermi_level_per_eV_per_atom": 1.05, "mean_states_per_eV_per_atom_in_ranges_from_the_fermi_level": {"−1.5 to 0 eV": 1.21, "−0.3 to 0 eV": 0.88, "0 to 0.3 eV": 1.32, "0 to 1.5 eV": 1.47}, "shares_at_the_fermi_level_percent": {"Ti 3d": 58, "Hf 5d": 18, "Ni 3d": 8, "the rest": 16}, "states_at_the_fermi_level_per_eV_per_atom_of_its_element": {"Hf 5d": 1.14, "Ti 3d": 0.92, "Ni 3d": 0.5}}, "structure": {"cell": {"a": 2.982, "c": 11.273}, "sites": [["Hf", "1a", 0, 0, 0], ["Ti", "2g", 0, 0, 0.3646], ["Ti", "2h", 0.5, 0.5, 0.1982], ["Ni", "1d", 0.5, 0.5, 0.5]], "relaxed_in": "r²SCAN", "starting_structure": "a calculated one from the Alexandria database"}, "ground_state": {"method": "r²SCAN", "program": "our DFT code", "energy_above_hull_meV_per_atom": 83, "magnetic_order": "none"}, "notes_on_the_results": {"notes": ["Within 1.5 eV of the Fermi level the density of states, per eV and atom and averaged over about 0.1 eV, is highest (1.99) at +1.35 eV. Within 1.5 eV of the Fermi level it is lowest (0.87) at −1.35 eV."]}, "run_times": {"this_property": ["Our DFT code, r²SCAN single point with density of states (6 atoms, 576 k-points, 2,904-point k-mesh for the density of states): 76 s on 4 vCPUs (Intel Xeon)."]}}